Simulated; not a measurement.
{"material": "Fd-3m YPt₂(110) on Pm-3m TbHg(110)", "family": "joints between two conductors", "design": {"substrate": "TbHg", "film": "YPt2", "fit": 1}, "method": "One abrupt interface between two stoichiometric slabs in vacuum, at 0 K, with the film strained to the substrate. Each crystal was relaxed beforehand in r²SCAN+rVV10 in VASP. The learned potential PET-MAD ranked its faces and endings, and with D3 chose the arrangement, and but for a ferromagnet set the film's thinning and inner displacements and each slab's far face, which DFT holds as they are. r²SCAN+rVV10 in our DFT code (PAW, 480 eV, dipole correction) relaxed up to 6 Å on each side of the interface, and the same atoms of each slab alone, for up to three pairs of endings. The values are those of the pair with the highest work of separation less what its two cuts cost in the potential.", "check_against_measurements": {"summary": "The works were compared with published values for 30 pairs. The 6 pairs of solid elements, whose values rest on estimated surface energies, were 0.27 J/m² off (root mean square), but the 24 of a metal on a carbide, nitride or boride, mostly measured as liquid drops and then raised by 28% (the median by which the solid metals' calculated surface energies exceed their liquids' measured surface tensions), were 1.3 J/m² too high on average, and their differences hardly beat predicting none (1.15 against 1.26 J/m²). The work functions of 41 faces, nearly all of elements, were 0.31 eV off, and 0.11 eV too low on average. Works between other compounds, and the distance, are unchecked. About a fifth of the library was added after this comparison: most of its magnets, ordered alloys and semimetals, every crystal of over 24 atoms, and those with Pr, Nd or a noble gas.", "properties": {"work of separation": {"bar": "missed, with an error in a change of 1.18 J/m², against a bar of 0.45 and 1.44 for predicting no change", "least_change_taken_as_resolved": "1.45 J/m²"}, "contact potential": {"bar": "missed, with an error in a change of 0.41 eV, against a bar of 0.30 and 0.82 for predicting no change", "least_change_taken_as_resolved": "0.45 eV"}}}, "known_limit": "Where our DFT code holds a lanthanide's 4f shell in the core, it uses pslibrary's PAW files with an added f projector. That projector was set by agreement with VASP, so a repeat in VASP isn't wholly independent. Where a line on other endings gives only their values, their warnings weren't printed. Such an ending may have a field, charge in its bands, next to no gap or rearranged atoms, as about half of those in a test of junctions did.", "warnings": ["The 4f electrons of Tb are held in the core, as for a trivalent atom.", "Nothing tests whether the two crystals would react, or whether this interface could be grown. Other faces, endings or oxygen contents can give very different values."], "substrate": {"formula": "TbHg", "space_group": "Pm-3m", "lattice_lengths_A": [3.695, 3.695, 3.695], "face": "(110)", "cells_in_the_ending": 1, "outer_planes_before_relaxing": "TbHg, TbHg at 2.6 Å", "bare_work_function_eV": 3.75}, "film": {"formula": "YPt2", "space_group": "Fd-3m", "lattice_lengths_A": [7.633, 7.633, 7.633], "face": "(110)", "cells_in_the_ending": 1, "outer_planes_before_relaxing": "Pt₂, Y₂Pt₂ at 1.3 Å, Pt₂ at 2.7 Å", "bare_work_function_eV": 4.59}, "fit": "1 cell of YPt₂(110) on 2 of TbHg(110), with [1-10] along [1-10], in 38.6 Å² and 50 atoms; the film is strained by −3.2% and −3.2% in the plane and +3.1% along its normal", "values": {"work_of_separation_J_per_m2": 3.14, "shortest_distance_across_A": 2.72, "contact_potential_eV": 0.85}, "standard_errors": {}, "definitions": {"work_of_separation_J_per_m2": "The energy to part the interface into two relaxed slabs, with the film still strained.", "shortest_distance_across_A": "The shortest distance between an atom of the substrate and one of the film.", "contact_potential_eV": "The film's work function less the substrate's, on the bare faces that join."}, "search": ["the learned potential PET-MAD, with D3's dispersion, relaxed 30 placings of 3 pairs of endings, and has a work of separation of 3.36 J/m² for this one", "TbHg ends, before relaxing and in one cell of its face, in TbHg, TbHg at 2.6 Å", "YPt₂ ends, before relaxing and in one cell of its face, in Pt₂, Y₂Pt₂ at 1.3 Å, Pt₂ at 2.7 Å", "the potential has no spin, and was given Y in place of Tb"], "other_endings": ["in the same DFT with YPt₂ ending in Pt, Y₂Pt₂ at 1.3 Å, Pt₂ at 2.7 Å, which ranks 0.28 J/m² behind: contact potential +0.34 eV and work of separation 2.75 J/m²", "in the same DFT with YPt₂ ending in Y₂Pt₂, Pt₂ at 1.3 Å, Y₂Pt₂ at 2.7 Å, which ranks 0.78 J/m² behind: contact potential −0.61 eV and work of separation 2.35 J/m²"], "bonding": "shortest distance across 2.72 Å (Pt–Hg, the film's atom first); contacts within 1.17 times their covalent radii and 0.7 Å of both atoms' shortest: Pt–Hg 5.2 per nm² at 2.72 Å, Pt–Tb 13.0 per nm² at 2.87–2.90 Å", "structure": {"cell_A": [[0.0, 5.225, 0.0], [-7.389, 0.0, 0.0], [0.0, 0.0, 38.4]], "symbols": "Tb Hg Tb Hg Tb Hg Tb Hg Tb Hg Tb Hg Tb Hg Tb Hg Tb Hg Tb Hg Y Y Pt Pt Pt Pt Y Y Pt Pt Pt Pt Y Y Pt Pt Pt Pt Y Y Pt Pt Pt Pt Y Y Pt Pt Pt Pt", "substrate_atoms": 20, "positions_from_the_learned_potential_A": [[-3.7, 5.21, 6.73], [-1.85, 2.6, 6.71], [-3.69, 2.6, 9.34], [-1.85, 5.22, 9.31], [-3.69, 0.0, 11.94], [-1.85, 2.61, 11.94], [-3.7, 2.61, 14.58], [-1.9, 0.05, 14.6], [-3.69, 0.02, 17.67], [-1.82, 2.73, 16.97], [-0.0, 5.21, 6.73], [-5.55, 2.6, 6.71], [-7.39, 2.6, 9.34], [-5.54, 5.22, 9.31], [0.0, 0.0, 11.94], [-5.54, 2.61, 11.94], [-0.0, 2.61, 14.48], [-5.49, 5.18, 14.58], [-7.39, 0.02, 17.21], [-5.57, 2.55, 16.98], [-6.29, 1.35, 31.69], [-1.12, 3.96, 31.69], [-3.7, 0.04, 31.24], [-3.7, 2.65, 31.23], [-5.88, 3.96, 30.63], [-1.53, 1.34, 30.6], [-2.71, 3.95, 28.79], [-4.68, 1.33, 28.79], [-7.37, 2.63, 28.85], [-0.02, 0.01, 28.85], [-1.85, 1.35, 27.5], [-5.53, 3.96, 27.5], [-6.43, 1.34, 26.1], [-0.96, 3.96, 26.1], [-3.69, 0.04, 26.1], [-3.69, 2.65, 26.1], [-5.54, 3.96, 24.71], [-1.84, 1.34, 24.71], [-2.73, 3.92, 23.32], [-4.66, 1.34, 23.32], [-7.33, 2.57, 23.32], [-0.05, 5.18, 23.35], [-1.85, 1.32, 21.98], [-5.54, 3.99, 21.97], [-6.33, 1.36, 20.42], [-1.04, 3.94, 20.44], [-3.7, 0.05, 20.56], [-3.68, 2.66, 20.58], [-5.76, 4.03, 19.26], [-1.62, 1.26, 19.26]], "relaxed_positions_A": [[-3.7, 5.21, 6.73], [-1.85, 2.6, 6.71], [-3.69, 2.6, 9.34], [-1.85, 5.22, 9.31], [-3.69, 0.0, 11.94], [-1.85, 2.61, 11.94], [-3.7, 2.61, 14.59], [-1.91, 0.04, 14.64], [-3.69, 0.02, 17.67], [-1.88, 2.73, 16.98], [-0.0, 5.21, 6.73], [-5.55, 2.6, 6.71], [-7.39, 2.6, 9.34], [-5.54, 5.22, 9.31], [0.0, 0.0, 11.94], [-5.54, 2.61, 11.94], [-0.01, 2.62, 14.48], [-5.48, 5.19, 14.64], [-7.39, 0.02, 17.22], [-5.52, 2.55, 16.99], [-6.29, 1.36, 31.72], [-1.11, 3.97, 31.72], [-3.7, 0.05, 31.26], [-3.7, 2.67, 31.26], [-5.88, 3.98, 30.65], [-1.52, 1.36, 30.62], [-2.71, 3.96, 28.81], [-4.67, 1.35, 28.81], [-7.36, 2.64, 28.88], [-0.01, 0.03, 28.87], [-1.85, 1.36, 27.52], [-5.52, 3.97, 27.52], [-6.43, 1.36, 26.13], [-0.95, 3.97, 26.12], [-3.68, 0.05, 26.13], [-3.69, 2.66, 26.12], [-5.54, 3.97, 24.73], [-1.84, 1.36, 24.73], [-2.73, 3.9, 23.34], [-4.64, 1.32, 23.34], [-7.29, 2.53, 23.31], [-0.08, 5.14, 23.37], [-1.85, 1.31, 21.98], [-5.52, 4.01, 21.99], [-6.31, 1.36, 20.45], [-1.06, 3.94, 20.45], [-3.68, 0.04, 20.54], [-3.69, 2.65, 20.58], [-5.77, 4.03, 19.26], [-1.6, 1.27, 19.26]], "largest_force_eV_per_A": 0.031}, "run_times": ["structure search with the learned potential PET-MAD and D3 (50 atoms): 156 s on 16 vCPUs (AMD EPYC).", "r²SCAN+rVV10 relaxation of a slab in our DFT code, 7 runs (20 to 50 atoms): 37 to 78 s each on 16 vCPUs (AMD EPYC, Intel Xeon).", "r²SCAN+rVV10 single point of a slab in our DFT code, 7 runs (20 to 50 atoms): 15 to 111 s each on 16 vCPUs (AMD EPYC, Intel Xeon)."]}